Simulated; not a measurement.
{"formula": "RhPt6Au", "space_group": "C2/m", "property": "magnetic ground state among collinear orders", "method": {"name": "r²SCAN", "program": "dft", "known_error": "On metals with no moment on V to Ni or in an f shell in our tests, it told rightly whether a magnet has a net moment or is an antiferromagnet in 4 of 7, gave moments to 7 of 18 that have no magnetic order, and made weak magnets' moments several times too large. Its competing phases and elements may have used any of our builds. Put on one zero, their energies agreed within 0.13 meV per atom in nine of ten, but about one magnetic run in fifty ended in another state."}, "notes": ["The moments are spins alone, and a site's is that within a sphere whose radius is about 0.4 of its atom's shortest bond.", "A label such as Pt1 counts that element's sites, in the structure's order.", "The values with spin–orbit coupling rest on a further run, with no atom moved and the spins started along c. All the others leave it out.", "The magnetic orders were compared without spin–orbit coupling, which is strong on Rh, and can change which is lowest.", "r²SCAN can give a metal moments that are too large, or that the real one lacks, and can choose the wrong order."], "caution": "Some of these results are doubtful; see the notes after them.", "structure": {"cell": {"a": 8.846, "b": 3.925, "c": 7.952, "beta": 116.63}, "sites": [["Rh", "2a", 0, 0, 0], ["Pt", "4i", 0.2475, 0, 0.3708], ["Pt", "4i", 0.25, 0, 0.8779], ["Pt", "4i", 0.4991, 0, 0.7575], ["Au", "2c", 0, 0, 0.5]], "relaxed_in": "r²SCAN", "starting_structure": "a calculated one from the Alexandria database"}, "values": {"magnetic_order": "ferromagnetic", "kind_of_order_is_decided_in_this_method": true, "net_moment_μB_per_formula_unit": 3.44, "magnetisation_T": 0.33, "site_moments_μB": {"Rh": 1.13, "Pt1": 0.36, "Pt2": 0.4, "Pt3": 0.42, "Au": 0.07}, "spin_polarisation_at_fermi_level_percent": -22, "with_spin_orbit": {"sizes_of_spin_moments_μB": {"Rh": 0.87, "Pt": 0.23}, "net_spin_moment_μB_per_formula_unit": 2.21}, "without_it_on_the_same_k_points": {"sizes_of_spin_moments_μB": {"Rh": 1.17, "Pt": 0.42}, "net_spin_moment_μB_per_formula_unit": 3.67}, "list_of_orders": [{"order": "parallel spins", "energy_meV_per_magnetic_atom": 0}, {"order": "spins opposed in none of the Rh–Rh pairs at 3.92 Å, all of the Pt3–Pt3 pairs at 4.10 Å, none of the Rh–Rh pairs at 4.84 Å and all at 7.43 Å (0.3 μB on Pt)", "energy_meV_per_magnetic_atom": 51}, {"order": "spins opposed in all of the Rh–Rh pairs at 3.92 Å, half at 4.84 Å and half at 7.43 Å (0.4 μB on Rh and no moment on Pt)", "energy_meV_per_magnetic_atom": 74}]}, "ground_state": {"method": "r²SCAN", "program": "dft", "energy_above_hull_meV_per_atom": 38}, "notes_on_the_results": {"notes": ["By their coarse meshes of k-points, the list's energies can be several meV off.", "The polarisation is averaged over about 0.1 eV, and is negative since it favours the minority spin.", "This is the lowest state found from 27 collinear starts. The list's distances and energies, per Rh, are from rougher runs with fewer k-points, on the structure relaxed from parallel spins. With the two compared states relaxed and with the full k-points, the best other state lies 48 meV per Rh higher. The list leaves out further states, from +76 up."]}}